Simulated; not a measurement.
{"formula": "La2Pd4InGe3", "space_group": "P-4m2", "property": "electric field gradients and quadrupole couplings", "method": {"name": "r²SCAN", "program": "our DFT code", "known_error": "In our tests on 74 crystals, 83 quadrupole couplings of various elements lay typically 10% from the measured ones, and within 25% four times in five, though small ones can be far off."}, "notes": ["The gradients are for atoms at rest. Vzz is the tensor's principal value of largest size. A coupling is the size of eQVzz/h, for the isotope's tabulated quadrupole moment Q (Stone, IAEA, INDC(NDS)-0833, 2021). A site's number counts its element's sites in the structure's order.", "Spin–orbit coupling is left out, which can move the gradients at and beside In. In our tests it moved some heavy elements' by next to nothing, and Bi's in Bi₂Se₃ by over half."], "caution": "Some of these results are doubtful; see the notes after them.", "values": {"sites": {"La": {"Vzz_1e21_V_per_m2": 4.79, "asymmetry": 0.69, "isotope": "139La", "quadrupole_coupling_size_MHz": 23.9, "highest_NQR_line_MHz": 4.85}, "Pd1": {"Vzz_1e21_V_per_m2": 2.13, "asymmetry": 0.0, "isotope": "105Pd", "quadrupole_coupling_size_MHz": 33.9, "highest_NQR_line_MHz": 10.2}, "Pd2": {"Vzz_1e21_V_per_m2": 2.33, "asymmetry": 0.0, "isotope": "105Pd", "quadrupole_coupling_size_MHz": 37.2, "highest_NQR_line_MHz": 11.2}, "Pd3": {"Vzz_1e21_V_per_m2": 3.17, "asymmetry": 0.47, "isotope": "105Pd", "quadrupole_coupling_size_MHz": 50.5, "highest_NQR_line_MHz": 14.6}, "In": {"Vzz_1e21_V_per_m2": -10.9, "asymmetry": 0.0, "Vzz_axis": "along c", "isotope": "115In", "quadrupole_coupling_size_MHz": 203, "highest_NQR_line_MHz": 33.8}, "Ge1": {"Vzz_1e21_V_per_m2": -6.12, "asymmetry": 0.0, "isotope": "73Ge", "quadrupole_coupling_size_MHz": 29.0, "highest_NQR_line_MHz": 4.83}, "Ge2": {"Vzz_1e21_V_per_m2": 0.34, "asymmetry": 0.94, "isotope": "73Ge", "quadrupole_coupling_size_MHz": 1.59, "highest_NQR_line_MHz": 0.246}}}, "structure": {"cell": {"a": 4.36, "c": 10.627}, "sites": [["La", "2g", 0, 0.5, 0.2418], ["Pd", "1a", 0, 0, 0], ["Pd", "1b", 0.5, 0.5, 0], ["Pd", "2g", 0, 0.5, 0.6439], ["In", "1c", 0.5, 0.5, 0.5], ["Ge", "1d", 0, 0, 0.5], ["Ge", "2g", 0, 0.5, 0.8767]], "relaxed_in": "r²SCAN", "starting_structure": "a calculated one from the Alexandria database"}, "ground_state": {"method": "r²SCAN", "program": "our DFT code", "energy_above_hull_meV_per_atom": 13, "magnetic_order": "none"}, "notes_on_the_results": {"notes": ["By Löwdin's projections, In's p orbital along the axis of Vzz holds 0.85 electrons, and the two across it 0.65 each on average. These counts move charge from anions to cations, so they compare only between sites with like neighbours, and to about 0.03 electron. In our tests an imbalance of under 0.2 electron followed the gradient poorly.", "The gradient at Pd1, Pd2 and Pd3 is what is left of large parts that cancel. In our repeats of gradients over 0.3 × 10²¹ V/m² that passed our other checks, our DFT code's and VASP's sizes differed by over a quarter at 3 of 36 sites of Pd and 12 of 55 of Pt.", "At La, Pd1, Pd2, Pd3, Ge1 and Ge2, a coarser mesh of k-points may change the gradient by up to a quarter, or by 0.04 × 10²¹ V/m² where it is small.", "Where the asymmetry is near 1, Vzz's sign and axis say little."]}, "run_times": {"this_property": ["Our DFT code, r²SCAN single point with electric field gradients, 2 runs (10 atoms): 18 s (968 k-points) and 19 s (1,960 k-points) on 16 vCPUs (AMD EPYC).", "Our DFT code, r²SCAN single point (10 atoms, 432 k-points): 48 s on 4 vCPUs (AMD EPYC).", "Together these used 13 vCPU-minutes."]}}